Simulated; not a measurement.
{"formula": "Mg2SeS", "space_group": "R-3m", "property": "quasiparticle band gap", "method": {"name": "G₀W₀ from r²SCAN, without phonons or spin–orbit coupling, but for the values that name the coupling", "program": "dft", "known_error": "In our tests on 44 semiconductors without heavy atoms, none an oxide, G₀W₀ from r²SCAN missed the measured band gap by 0.15 eV on average, and was more often too wide."}, "notes": ["For the gap with spin–orbit coupling, each band edge is moved as the coupling moves it in r²SCAN.", "Excitons absorb light below this gap: by some tens of meV in a covalent semiconductor, by up to several tenths of an eV in an oxide, and by 1 to 4 eV where molecular ions or separate groups, such as NO₂⁻ or VO₄³⁻, hold them.", "The DFT code gives the quasiparticle levels, and our own scripts extrapolate them in plane waves and k-points and interpolate them onto a denser mesh of k-points.", "Coordinates of k are in the reciprocal axes of the conventional cell."], "values": {"band_gap_eV": 3.87, "gap_type": "indirect", "valence_top_at": "Γ", "conduction_bottom_at": "zone-boundary point k = (0, 0.5, 1)", "least_direct_gap_eV": 4.59, "least_direct_gap_at": "Γ", "numerical_error_eV": 0.06, "quasiparticle_weight_at_valence_top": 0.8, "quasiparticle_weight_at_conduction_bottom": 0.82, "gap_between_the_same_states_in_r²SCAN_eV": 2.66, "gap_between_the_same_states_with_bare_exchange_eV": 8.7, "band_gap_with_spin_orbit_eV": 3.74, "least_direct_gap_with_spin_orbit_eV": 4.47}, "structure": {"cell": {"a": 3.775, "c": 18.497}, "sites": [["Mg", "6c", 0, 0, 0.2469], ["Se", "3a", 0, 0, 0], ["S", "3b", 0, 0, 0.5]], "relaxed_in": "r²SCAN", "starting_structure": "a calculated one from the Alexandria database"}, "ground_state": {"method": "r²SCAN", "program": "dft", "energy_above_hull_meV_per_atom": 19, "band_gap_eV": 2.66, "magnetic_order": "none"}, "notes_on_the_results": {"notes": ["On 128 k-points, with the screening and the empty bands cut off at 100 eV, G₀W₀'s gap is an unconverged 3.50 eV. Extrapolating the mesh, from 32 and 128 points, changes that by +0.03 eV. Extrapolating the basis, by runs with harder PAW files and cutoffs of up to 400 eV on a coarser mesh, and by a remainder that is fitted to higher cutoffs in small cells, changes it by +0.34 eV. The numerical error is about ±0.06 eV, mostly from the basis."]}, "run_times": {"this_property": ["G₀W₀@r²SCAN quasiparticle energies with their ground state, 6 runs (4 atoms): from 5 s (4 k-points, 194 bands, 100 eV screening cutoff) to 15 s (4 k-points, 1,403 bands, 400 eV screening cutoff) on 4 vCPUs (AMD EPYC), summing to 55 s.", "r²SCAN single point with band energies (4 atoms, 108 k-points, bands at 12 k-points): 4 s on 4 vCPUs (AMD EPYC).", "r²SCAN+SOC single point with band energies (4 atoms, 108 k-points, with a search for the band edges over many further k-points): 8 s on 4 vCPUs (AMD EPYC).", "Together these used 4.5 vCPU-minutes."]}}